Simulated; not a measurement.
{"material": "amorphous SiO₂/largely crystalline HfO₂ with an oxide layer of 75% Th and 25% Al", "family": "dipole layers between amorphous silica and largely crystalline hafnia", "design": {"dopant": "Th", "codopant": "Al", "share": 25}, "added_cations_1e14_per_cm2": {"Al": 1.81, "Th": 5.44}, "method": "Learned potentials made this structure. NEP89 quenched the two films, and PET-MAD relaxed them, and then, with every mass set to 25 u, melted the middle of the stack at 5000 K, held it at 3200 K for 4.5 ps, cooled it to 1400 K in 9 ps and then to 100 K, and relaxed it. r²SCAN at 500 eV (PAW, Γ point, dipole correction) then relaxed it for up to 12 steps, towards 0.12 eV/Å. Atoms tagged 0 stayed where the potentials put them, and those tagged 2 moved as one body. The undoped stacks' and crystalline oxides' values were calculated beforehand in the DFT code, with the same PAW files. A threshold shift is the vacuum step of a blank, which is the same stack with a layer of HfO₂, less this stack's.", "check_against_measurements": "This method missed its check: for six elements, differences between mean shifts were 0.32 V off, where 0.25 was allowed and predicting no change gives 0.44. That supports a large change's direction, and not its size. The other quantities are unchecked. Measured with Al alone, in other stacks: +40 mV for each 10¹⁴/cm² (Suarez-Segovia et al., IEEE Electron Device Letters), and +0.12 V for 0.56 nm of its oxide (Zheng et al., IEEE Transactions on Electron Devices, 2022). No measured shift was compared for Th.", "limits": "There is no silicon channel, gate metal or fixed charge, and the layer was put at the interface by hand. The potentials have no explicit long-range electrostatics. PET-MAD's energies favour large dipoles more than r²SCAN's do, so it probably exaggerates differences between layers. The slab's free faces can set its gap. The melt's height is fixed by an assumed volume for each oxide, which the added thickness mostly repeats.", "note": "This is one small glass. Its step scatters from glass to glass by 0.6 to 1.2 V, depending on the layer, so only the mean of many is a prediction. A state's shares are as the DFT code divides it among the atoms, and another division would give other shares.", "zero_of_the_shifts": "The blank only adds HfO₂ to HfO₂, which should shift nothing, yet its vacuum step lies 0.26 ± 0.05 V from that of the stack with no layer, for an unknown cause. So the zero of these shifts is unsure by about that much, and those from the blank were mostly more negative than the measured ones. This layer's mean shift is negative from the blank and positive from the stack with no layer, so the calculation doesn't show which way it moves a threshold.", "threshold_shift_of_all_cells_V": {"mean": -0.252, "standard_error": 0.064, "cells": 127, "mean_from_the_stack_with_no_layer": 0.019}, "r2SCAN": {"vacuum_step_hafnia_less_silica_eV": -0.304, "slab_gap_eV": 3.254, "highest_filled_state_shares": {"O": 0.94, "Si": 0.01, "Hf": 0.02, "Th": 0.03, "Al": 0.0}, "lowest_empty_state_shares": {"O": 0.54, "Si": 0.44, "Hf": 0.01, "Th": 0.01, "Al": 0.0}, "threshold_shift_V": -1.304, "largest_force_left_eV_per_angstrom": 0.061, "dopants": {"Al": {"effective_coordination_number": 3.99, "oxygen_bond_angstrom": 1.779, "share_of_its_oxygens_on_Si": 0.38, "share_of_its_oxygens_on_Hf": 0.62}, "Th": {"effective_coordination_number": 5.88, "oxygen_bond_angstrom": 2.353, "share_of_its_oxygens_on_Si": 0.37, "share_of_its_oxygens_on_Hf": 0.63}}, "Si_O_Si_bridges": 38, "oxygens_on_one_Si": 19, "O_O_bonds": 0}, "structure_from_the_learned_potentials": {"cell_angstrom": [10.5, 10.5, 29.0], "elements": "O O O Si O Si O Si O O O Si Si O Si O Si O O Si O O O Si Si O O O Si Si O Si O Si O Si O Si O Si O O Si O Si O O O O Si O O O O O O O O O O Si O Si O Si O O O O O Si O Hf Hf O Hf O O O O O O Hf O Hf Hf O Hf O Hf O O O O O Hf Hf Hf O O Hf O Hf O O O O Hf Hf O O O Hf O O O Hf O O Hf O O O Hf O O O O O O Hf O Hf O O O Hf O O Hf O O Hf O O O Th O Al O O O O Th O Al O Th O O O Th O Th O O Th", "tags": "11101001101000111110100100000011100101010110010010110101001111001000111022211212212212111122111211121212112121212212112221222121211121221212122111111111111111111111111", "positions_angstrom": [[3.308, 9.4, 11.711], [6.442, 2.048, 11.048], [4.646, 0.138, 9.74], [3.048, 6.274, 8.393], [5.456, 5.606, 9.708], [3.704, 4.766, 5.928], [3.866, 1.414, 7.438], [4.364, 0.119, 11.376], [7.857, 2.776, 14.748], [5.513, 8.206, 5.313], [5.697, 1.136, 15.704], [8.765, 9.824, 6.246], [5.03, 0.634, 8.255], [2.208, 0.648, 5.49], [3.427, 8.407, 13.026], [5.271, 9.117, 16.769], [5.645, 7.018, 8.973], [8.451, 7.189, 11.193], [8.608, 1.518, 9.72], [8.962, 6.721, 6.437], [8.727, 1.673, 12.345], [8.94, 5.704, 7.717], [10.147, 10.12, 5.402], [2.142, 2.684, 16.749], [7.987, 1.631, 8.233], [7.657, 6.452, 5.467], [0.04, 3.918, 8.874], [5.44, 9.821, 7.364], [5.764, 9.775, 5.757], [8.961, 4.293, 8.514], [5.532, 10.399, 12.447], [8.084, 8.548, 10.333], [0.838, 0.324, 9.969], [3.611, 1.467, 5.838], [2.461, 5.691, 5.325], [0.007, 4.552, 12.473], [8.666, 0.412, 7.436], [7.79, 1.162, 11.125], [1.766, 6.825, 7.572], [0.212, 9.876, 8.902], [6.324, 6.992, 7.511], [8.198, 4.682, 9.958], [0.949, 0.743, 14.692], [6.371, 1.542, 8.306], [6.106, 6.777, 5.905], [7.857, 9.975, 11.078], [8.414, 3.063, 7.584], [5.112, 5.533, 5.502], [4.784, 7.48, 12.956], [1.471, 6.856, 5.963], [6.67, 8.142, 9.648], [9.522, 8.909, 9.375], [4.819, 0.511, 5.162], [10.1, 1.722, 14.729], [8.879, 8.308, 6.842], [2.043, 7.534, 13.155], [3.632, 4.993, 7.549], [3.628, 3.132, 5.516], [2.374, 5.607, 9.665], [2.137, 3.178, 10.267], [8.648, 1.552, 13.986], [8.127, 8.494, 15.462], [1.202, 9.896, 5.908], [1.726, 8.403, 5.428], [7.983, 5.565, 11.374], [1.096, 9.805, 7.512], [4.09, 7.516, 8.592], [7.354, 10.024, 5.429], [0.489, 9.767, 15.133], [8.936, 4.934, 12.551], [1.238, 4.46, 9.898], [10.402, 6.494, 5.695], [4.177, 9.321, 23.404], [9.434, 9.316, 23.417], [5.324, 0.568, 23.838], [3.022, 9.483, 19.67], [1.677, 3.69, 20.164], [0.397, 2.316, 22.02], [7.361, 9.785, 18.012], [5.649, 5.82, 22.02], [5.32, 4.071, 23.834], [1.105, 3.856, 16.381], [4.173, 5.817, 23.404], [8.18, 2.316, 21.834], [1.54, 1.605, 11.47], [1.515, 0.568, 22.302], [6.908, 4.097, 20.21], [0.766, 7.373, 18.329], [9.449, 3.761, 20.196], [8.436, 5.485, 19.741], [0.4, 9.318, 22.021], [8.175, 5.82, 21.833], [1.774, 0.717, 20.236], [7.492, 5.049, 17.898], [4.378, 8.019, 19.779], [1.509, 7.567, 22.298], [5.517, 4.251, 17.812], [3.2, 2.483, 19.542], [9.407, 0.819, 19.974], [2.883, 0.573, 23.777], [5.228, 5.582, 13.946], [0.077, 7.562, 23.832], [3.593, 6.209, 19.732], [5.319, 7.568, 23.835], [6.39, 2.363, 18.142], [8.94, 6.092, 15.72], [8.138, 0.568, 23.795], [5.756, 0.435, 17.66], [4.174, 2.317, 23.406], [4.184, 0.595, 18.995], [2.922, 5.814, 21.815], [9.256, 2.562, 18.062], [1.511, 4.066, 22.299], [2.928, 9.329, 21.817], [3.663, 9.119, 14.494], [5.655, 9.321, 22.025], [7.824, 2.323, 19.664], [5.859, 6.996, 15.299], [2.88, 4.069, 23.773], [9.431, 2.314, 23.416], [0.394, 5.815, 22.016], [7.625, 7.468, 19.808], [8.134, 7.569, 23.79], [6.765, 4.069, 22.316], [0.076, 4.065, 23.834], [2.072, 1.517, 15.608], [2.927, 2.316, 21.816], [1.006, 7.289, 16.27], [2.88, 7.57, 23.767], [6.876, 0.584, 20.2], [8.409, 9.524, 19.71], [5.075, 6.244, 17.918], [9.429, 5.814, 23.415], [2.504, 6.168, 18.133], [8.133, 4.067, 23.79], [8.183, 9.326, 21.834], [0.219, 2.28, 19.61], [0.081, 0.565, 23.837], [1.776, 7.582, 20.186], [6.769, 0.569, 22.319], [3.428, 5.819, 14.889], [5.654, 2.318, 22.026], [6.764, 7.569, 22.316], [9.936, 5.855, 18.44], [7.898, 0.17, 14.18], [6.532, 5.388, 12.089], [7.18, 7.402, 17.134], [0.492, 3.033, 12.384], [6.061, 2.73, 14.911], [1.628, 2.008, 18.159], [0.468, 5.242, 11.087], [1.429, 0.622, 13.158], [3.599, 5.058, 12.45], [10.132, 7.791, 14.705], [2.322, 8.918, 17.931], [2.372, 5.823, 13.468], [5.371, 3.454, 13.443], [6.069, 9.458, 14.42], [5.748, 4.247, 15.804], [3.639, 3.056, 17.363], [0.701, 5.321, 13.727], [4.917, 3.774, 11.187], [4.298, 4.203, 19.588], [9.396, 4.095, 16.421], [3.576, 1.548, 11.59], [9.888, 8.731, 18.706], [3.508, 7.56, 16.437]]}, "structure_after_r2SCAN": {"cell_angstrom": [10.5, 10.5, 29.0], "elements": "O O O Si O Si O Si O O O Si Si O Si O Si O O Si O O O Si Si O O O Si Si O Si O Si O Si O Si O Si O O Si O Si O O O O Si O O O O O O O O O O Si O Si O Si O O O O O Si O Hf Hf O Hf O O O O O O Hf O Hf Hf O Hf O Hf O O O O O Hf Hf Hf O O Hf O Hf O O O O Hf Hf O O O Hf O O O Hf O O Hf O O O Hf O O O O O O Hf O Hf O O O Hf O O Hf O O Hf O O O Th O Al O O O O Th O Al O Th O O O Th O Th O O Th", "tags": "11101001101000111110100100000011100101010110010010110101001111001000111022211212212212111122111211121212112121212212112221222121211121221212122111111111111111111111111", "positions_angstrom": [[3.294, 9.267, 11.595], [6.464, 1.942, 11.012], [4.603, 0.109, 9.697], [3.048, 6.274, 8.393], [5.456, 5.576, 9.666], [3.704, 4.766, 5.928], [3.866, 1.414, 7.438], [4.328, 0.013, 11.324], [7.916, 2.708, 14.665], [5.513, 8.206, 5.313], [5.773, 0.993, 15.563], [8.765, 9.824, 6.246], [5.03, 0.634, 8.255], [2.208, 0.648, 5.49], [3.435, 8.228, 12.877], [5.317, 8.999, 16.568], [5.639, 6.998, 8.975], [8.431, 7.119, 11.168], [8.634, 1.489, 9.699], [8.962, 6.721, 6.437], [8.784, 1.632, 12.288], [8.94, 5.704, 7.717], [10.147, 10.12, 5.402], [2.301, 2.506, 16.552], [7.987, 1.631, 8.233], [7.657, 6.452, 5.467], [0.04, 3.918, 8.874], [5.44, 9.821, 7.364], [5.764, 9.775, 5.757], [8.961, 4.293, 8.514], [5.542, 10.275, 12.319], [8.095, 8.49, 10.31], [0.818, 0.274, 9.956], [3.611, 1.467, 5.838], [2.461, 5.691, 5.325], [-0.004, 4.474, 12.427], [8.666, 0.412, 7.436], [7.829, 1.098, 11.1], [1.766, 6.825, 7.572], [0.213, 9.811, 8.9], [6.324, 6.992, 7.511], [8.183, 4.64, 9.934], [0.986, 0.614, 14.579], [6.371, 1.542, 8.306], [6.106, 6.777, 5.905], [7.928, 9.916, 11.062], [8.414, 3.063, 7.584], [5.112, 5.533, 5.502], [4.751, 7.275, 12.766], [1.471, 6.856, 5.963], [6.664, 8.129, 9.642], [9.534, 8.824, 9.356], [4.819, 0.511, 5.162], [10.169, 1.644, 14.658], [8.879, 8.308, 6.842], [2.041, 7.365, 13.002], [3.632, 4.993, 7.549], [3.628, 3.132, 5.516], [2.362, 5.603, 9.65], [2.164, 3.136, 10.195], [8.707, 1.48, 13.923], [8.094, 8.303, 15.134], [1.202, 9.896, 5.908], [1.726, 8.403, 5.428], [7.958, 5.498, 11.345], [1.096, 9.805, 7.512], [4.09, 7.516, 8.592], [7.354, 10.024, 5.429], [0.499, 9.67, 15.067], [8.931, 4.864, 12.501], [1.259, 4.429, 9.883], [10.402, 6.494, 5.695], [4.279, 9.088, 23.162], [9.536, 9.084, 23.174], [5.426, 0.335, 23.596], [3.098, 9.289, 19.454], [1.777, 3.456, 19.939], [0.499, 2.083, 21.777], [7.456, 9.529, 17.777], [5.751, 5.587, 21.777], [5.422, 3.838, 23.591], [1.294, 3.702, 16.204], [4.275, 5.585, 23.161], [8.282, 2.084, 21.591], [1.538, 1.55, 11.405], [1.617, 0.335, 22.059], [7.013, 3.876, 19.948], [0.859, 7.15, 18.099], [9.554, 3.516, 19.982], [8.573, 5.253, 19.528], [0.502, 9.085, 21.779], [8.277, 5.587, 21.59], [1.86, 0.491, 20.004], [7.653, 4.855, 17.685], [4.462, 7.839, 19.539], [1.611, 7.334, 22.055], [5.664, 4.061, 17.698], [3.313, 2.272, 19.332], [9.521, 0.566, 19.721], [2.985, 0.34, 23.534], [5.237, 5.426, 13.857], [0.179, 7.33, 23.589], [3.714, 6.01, 19.504], [5.421, 7.336, 23.592], [6.536, 2.159, 17.918], [9.058, 6.037, 15.678], [8.24, 0.336, 23.552], [5.868, 0.239, 17.529], [4.276, 2.085, 23.164], [4.282, 0.393, 18.826], [3.024, 5.582, 21.572], [9.396, 2.366, 17.829], [1.613, 3.833, 22.057], [3.03, 9.096, 21.574], [3.681, 8.949, 14.331], [5.757, 9.088, 21.782], [7.959, 2.098, 19.421], [5.858, 6.849, 15.149], [2.982, 3.837, 23.53], [9.533, 2.081, 23.174], [0.496, 5.582, 21.774], [7.755, 7.235, 19.599], [8.236, 7.336, 23.547], [6.867, 3.836, 22.073], [0.178, 3.832, 23.591], [2.2, 1.357, 15.392], [3.029, 2.083, 21.573], [1.116, 7.127, 16.059], [2.982, 7.337, 23.524], [6.972, 0.354, 19.928], [8.512, 9.289, 19.461], [5.223, 6.037, 17.793], [9.531, 5.582, 23.173], [2.622, 5.982, 17.915], [8.235, 3.835, 23.547], [8.285, 9.093, 21.591], [0.336, 2.041, 19.368], [0.183, 0.332, 23.594], [1.856, 7.375, 19.955], [6.871, 0.337, 22.076], [3.439, 5.672, 14.776], [5.756, 2.086, 21.783], [6.866, 7.336, 22.074], [10.106, 5.586, 18.264], [7.962, 0.102, 14.088], [6.52, 5.287, 12.043], [7.299, 7.187, 16.916], [0.484, 2.964, 12.308], [6.117, 2.604, 14.815], [1.763, 1.798, 17.933], [0.492, 5.206, 11.08], [1.366, 0.475, 13.016], [3.542, 4.84, 12.364], [10.189, 7.689, 14.551], [2.361, 8.743, 17.734], [2.366, 5.663, 13.386], [5.404, 3.298, 13.344], [6.114, 9.38, 14.293], [5.798, 4.127, 15.68], [3.794, 2.847, 17.174], [0.687, 5.192, 13.705], [4.908, 3.635, 11.129], [4.398, 3.992, 19.403], [9.588, 3.972, 16.259], [3.56, 1.448, 11.567], [9.899, 8.451, 18.353], [3.588, 7.431, 16.274]]}, "run_times": ["melt and quench of 2 cells with the learned potential PET-MAD, 64 runs (167 atoms): 3,600 to 5,682 s each on 4 vCPUs (AMD EPYC).", "r²SCAN relaxation, 127 runs (167 atoms): 162 to 1,112 s each on 16 vCPUs (AMD EPYC, Intel Xeon).", "HSE06 single point, 4 runs (167 atoms): 688 to 862 s each on 16 vCPUs (AMD EPYC, Intel Xeon)."]}